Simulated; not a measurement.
{"formula": "Te2O3F2", "space_group": "P-1", "property": "point defect", "of": {"defect": "interstitial O"}, "method": {"name": "r²SCAN+rVV10 supercell at one k-point, searched from several starting structures in PBEsol, corrected for its size, and set against HSE06's band edges", "program": "VASP 6.6.1, with our DFT code for the band edges and the permittivity, and pydefect 0.10.1 for the correction", "known_error": "This sort of defect wasn't checked systematically, but donors' levels deeper than 0.1 eV were 0.4 eV from measured ones on average, and anion vacancies' 0.6 eV, and localised holes were up to 0.8 eV too deep; formation energies were 0.5 eV off for Schottky and Frenkel pairs, nearly all in halides, and a like calculation of neutral oxygen vacancies was 0.8 eV off."}, "notes": ["Charges from +2 to −2 were calculated, in a supercell of 70 atoms whose images lie 9.9 Å apart. There, at one mean-value k-point, away from Γ, VASP relaxed 24 defect structures with PBEsol, and then, with r²SCAN+rVV10, the best at each charge that the defect held. A relaxation stops, often at its first step in the second functional, once it is predicted to gain under 4 meV more in the first or 8 meV in the second, and that gain is counted. One that runs out of steps may have up to 50 meV left. The size correction (after Kumagai and Oba) uses a static permittivity of 8 to 21 by axis.", "The remaining notes are on the crystal's structure and ground state.", "The gap in r²SCAN+rVV10 is typically 20 to 30% too narrow, by our tests."], "caution": "Some of these results are doubtful; see the notes after them.", "values": {"host_band_gap_eV": 4.66, "stable_charges": [2, 0, -1, -2], "transition_levels": [{"charges": "+2/0", "above_valence_band_eV": 1.47, "below_conduction_band_eV": 3.19}, {"charges": "0/-1", "above_valence_band_eV": null, "below_conduction_band_eV": null}, {"charges": "-1/-2", "above_valence_band_eV": 2.7, "below_conduction_band_eV": 1.96, "kind": "hole localised at the defect"}], "formation_energy_with_fermi_level_at_valence_band_top_eV": {"+2": -0.01, "+1": 1.67, "0": 2.92, "-1": 5.32, "-2": 8.02}, "formation_energy_with_fermi_level_in_mid_gap_eV": 2.92, "growth_for_these_energies": {"favours_the_defect": "most", "chemical_potentials_from_elements_at_0_K_eV": {"O": -1.1}, "in_equilibrium_with": ["O₂ gas at 1000 K and 1 bar"]}, "opposite_growth": {"chemical_potentials_from_elements_at_0_K_eV": {"O": -1.75}, "in_equilibrium_with": ["elemental Te", "solid TeOF₂ from the Materials Project"], "adds_to_formation_energy_eV": 0.65}, "unpaired_electrons": {"+2": 0, "0": 0, "-1": 1, "-2": 0}}, "structure": {"cell": {"a": 5.073, "b": 6.225, "c": 6.821, "alpha": 98.32, "beta": 110.6, "gamma": 92.58}, "sites": [["Te", "2i", 0.1189, 0.4026, 0.2151], ["Te", "2i", 0.364, 0.0279, 0.7552], ["O", "2i", 0.0104, 0.8726, 0.7044], ["O", "2i", 0.14, 0.6838, 0.0665], ["O", "2i", 0.3874, 0.1504, 0.0699], ["F", "2i", 0.1762, 0.4606, 0.708], ["F", "2i", 0.3897, 0.8019, 0.5224]], "relaxed_in": "r²SCAN+rVV10", "starting_structure": "a calculated one from the Materials Project"}, "ground_state": {"method": "r²SCAN+rVV10", "program": "our DFT code", "energy_above_hull_meV_per_atom": 0, "magnetic_order": "none"}, "notes_on_the_results": {"notes": ["Aligned by the mean electrostatic potential, HSE06's valence-band top lies 0.54 eV below r²SCAN+rVV10's, and its conduction-band bottom 0.32 eV above r²SCAN+rVV10's, whose gap is 3.80 eV with the supercell's settings. These values leave out spin–orbit coupling, which narrows the ground state's gap by 0.06 eV. Unless it is said below, a deep level stays put while those edges move, so its depth changes by that edge's shift.", "The level (+2/0) takes more than one electron at once (negative U), and there the charge +1 lies 0.21 eV higher. The level (0/−1) isn't settled, since if the localised hole comes out too deep, it comes out too near the valence band. The crossing (0/−2) doesn't depend on that, and lies 2.55 eV above the valence-band top. At the level (−1/−2) the hole is localised on and around one Te (one with 1 F and 4 O neighbours). Its energy is taken from the orbital that it empties, in the distorted cell with that orbital filled, since r²SCAN would spread it out, and moves with the valence-band top from r²SCAN to HSE06. In our tests holes that spread this far over their neighbours came out 0.2 to 0.3 eV too deep in a cell of the usual size.", "At a charge of −2, it has 1 Te at 1.80 Å. At a charge of 0, it has 1 O at 1.48 Å. At a charge of +2, it has 1 O at 1.45 Å, and one F atom has moved 1.2 Å towards it. At a charge of −1 the defect has the localised hole. 25% of its orbital is on one Te, with 41% in all on two O nearby. The Te's 4 bonds to O, of 1.80 to 2.48 Å, shorten by between 0.01 and 0.36 Å, and its bond to F, of 1.97 Å, shortens by 0.03 Å. Another bond of 2.20 Å, between one O and one Te, lengthens by 0.29 Å.", "From its element at 0 K, whatever else that would form, it costs 1.10 eV less.", "The following capture's numbers are only for information, and aren't settled, since the carrier is loosely trapped, and in GaN such a one's emission came out 0.8 eV too low. At a charge of −1 the defect can capture an electron from the conduction-band bottom, which frees 1.96 eV. The atoms then move, by 5.0 amu^½ Å in mass-weighted distance, and give 1.18 eV to phonons, so the emission peaks at 0.78 eV. Of that relaxation, 0.40 eV is the correction for the cell's size, mostly for the ions' polarisation beyond it. The motion and its forces are only those within the cell. By the forces that set off that motion, the phonons' mean energy is 54 meV, and so the Huang–Rhys factor is 22. That makes the band 0.59 eV wide at half its height in the cold, and 0.67 eV at 300 K. The two states' parabolas cross 0.13 eV up, which is the classical barrier to capture without light. Any error in HSE06's gap passes into these energies.", "By this method a hole also traps itself in the perfect crystal, by 0.60 eV, so no more than the rest of its depth binds it to the defect.", "These numbers aren't settled, and are only for information. Counted from the valence-band top, the runs put the level (0/−1) at 2.40 eV.", "F₂ and O₂ are taken as no richer than at 1000 K and 1 bar, and all else is at 0 K. With the Fermi level less than 0.01 eV above the valence-band top, or less than 0.65 eV below the conduction-band bottom, its energy is below zero, so it would form until it had pushed the Fermi level back.", "The charge −1 is stable by only 0.15 eV, which is within this method's error, so it may not be stable at all. Only its likeliest places were calculated, so a lower one may have been missed. Only the nearest neighbours are listed, so longer bonds may be left out. HSE06 often makes so wide a gap too narrow, by a few tenths of an eV or, in the widest, by over 2 eV, so levels may lie further from one edge or both than is given, and one just inside the true gap may be missed. The edges' error also passes into the formation energies of charged states, and of those with a shallow or localised carrier."]}, "run_times": {"this_property": ["Our DFT code, r²SCAN single point (14 atoms, 48 k-points): 10 s on 4 vCPUs (AMD EPYC).", "Our DFT code, r²SCAN single point (14 atoms, 210 k-points): 9 s on 16 vCPUs (AMD EPYC).", "Our DFT code, r²SCAN single point with band energies, 2 runs (14 atoms): 8 s (112 k-points, bands at 4 k-points) and 11 s (48 k-points, bands at 179 k-points) on 16 vCPUs (AMD EPYC).", "Our DFT code, r²SCAN single point with band energies, 2 runs (14 atoms, 48 k-points): 11 s (bands at 15 k-points) and 12 s (bands at 38 k-points) on 4 vCPUs (AMD EPYC).", "Our DFT code, HSE06 single point with band energies (14 atoms, 36 k-points, bands at 6 k-points): 83 s on 16 vCPUs (AMD EPYC).", "Our DFT code, r²SCAN DFPT Γ-point phonons, permittivity and Born charges with their ground state (14 atoms, 48 k-points, further k-points of its own for the field's response): 34 s on 16 vCPUs (AMD EPYC).", "pydefect, finite-size charge corrections, 25 runs: 2 to 4 s each on 4 vCPUs, summing to 61 s.", "Its runs, timed or not, include those on the perfect crystal, and any on an element, but not those behind its hull of competing phases."]}}